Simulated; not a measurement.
{"formula": "CaAgSn2", "space_group": "I4/mmm", "property": "Bader charges", "method": {"name": "r²SCAN, with Bader's analysis of the density", "program": "our DFT code", "known_error": "In our tests on over 100 crystals, our DFT code's and VASP's mean charges of an element differed by 0.01 e in the median, and by about 0.3 e at most, in perchlorates, where our DFT code's match a calculation with all the electrons."}, "notes": ["A Bader charge is not an oxidation state: in a salt it's usually smaller, and in an alloy it also counts how the atoms share the space.", "Our own script averages the atoms' charges, and gives any maximum of the density on a bond between two like atoms of a non-metal or metalloid to those atoms.", "Electrons between the atoms, as in an electride, count as an atom's unless the density has a maximum there.", "The values leave out spin–orbit coupling.", "The remaining notes are on the crystal's structure and ground state.", "r²SCAN puts grey tin, the reference for Sn, about 0.1 eV per atom too far below white tin, the metal (against the real difference in Mehl et al., arXiv:2010.07168). So a metal's formation energy can be about 0.1 eV too high for each Sn atom, as our fit to measured intermetallics also finds, with a wide scatter. That changes its energy above the hull only where elemental Sn is a competing phase."], "values": {"mean_charges_e": {"Ca": 1.34, "Ag": -0.52, "Sn": -0.41}, "mean_basin_volumes_Å3": {"Ca": 13.8, "Ag": 23.3, "Sn": 29.7}}, "structure": {"cell": {"a": 4.789, "c": 16.856}, "sites": [["Ca", "4e", 0, 0, 0.1298], ["Ag", "4d", 0, 0.5, 0.25], ["Sn", "4c", 0, 0.5, 0], ["Sn", "4e", 0, 0, 0.3523]], "relaxed_in": "r²SCAN", "starting_structure": "a calculated one from the Alexandria database"}, "ground_state": {"method": "r²SCAN", "program": "our DFT code", "energy_above_hull_meV_per_atom": 77, "magnetic_order": "none"}, "run_times": {"this_property": ["Our DFT code, r²SCAN single point with Bader charges (8 atoms, 512 k-points): 21 s on 4 vCPUs (AMD EPYC)."]}}